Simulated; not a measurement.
{"formula": "MgCd3Te4", "space_group": "I-42m", "property": "point defect", "of": {"defect": "In on Cd's site", "site": ["Cd", "2b", 0, 0, 0.5]}, "method": {"name": "DD-RSH-CAM supercell at one k-point, with the atoms held where r²SCAN+rVV10 left them after a search in PBEsol, and corrected for its size", "program": "VASP 6.6.1, with our DFT code for the band gap and the permittivities, and pydefect 0.10.1 for the correction", "known_error": "Seventeen donors' levels were 0.19 eV from measured ones on average, but the six deeper than 0.1 eV were 0.4 off and the worst 1.7."}, "notes": ["VASP then ran DD-RSH-CAM on four of the defect's structures and on the perfect cell, with the atoms held. Those are the states that were stable in r²SCAN or might become so, and the hybrid hasn't tested any other charge. The valence-band top is the perfect cell's highest level, moved by r²SCAN's step from its k-point to the true top, and the gap of 2.5 eV is DD-RSH-CAM's by our DFT code. These values leave out spin–orbit coupling, which narrows the ground state's gap by 0.26 eV. DD-RSH-CAM's share of exact exchange falls from 100% at short range to 15% at long range, which is the inverse of the crystal's electronic permittivity, and is half way between at 0.4 Å.", "The remaining notes are on the crystal's structure and ground state.", "The gap in r²SCAN+rVV10 is typically 20 to 30% too narrow, by our tests.", "With spin–orbit coupling a gap in r²SCAN+rVV10 is usually too narrow, so it needn't be nearer the real one than the gap without."], "caution": "Some of these results are doubtful; see the notes after them.", "structure": {"cell": {"a": 6.497, "c": 12.993}, "sites": [["Mg", "2a", 0, 0, 0], ["Cd", "2b", 0, 0, 0.5], ["Cd", "4d", 0, 0.5, 0.25], ["Te", "8i", 0.2472, 0.2472, 0.1237]], "relaxed_in": "r²SCAN+rVV10", "starting_structure": "a calculated one from the Alexandria database"}, "values": {"host_band_gap_eV": 2.48, "stable_charges": null, "transition_levels": [{"charges": "+1/0", "above_valence_band_eV": null, "below_conduction_band_eV": null}, {"charges": "0/-1", "above_valence_band_eV": null, "below_conduction_band_eV": null}]}, "ground_state": {"method": "r²SCAN+rVV10", "program": "our DFT code", "energy_above_hull_meV_per_atom": 2, "magnetic_order": "none"}, "notes_on_the_results": {"notes": ["Charges from +1 to −1 were calculated, in a supercell of 48 atoms whose images lie 12.2 Å apart. There, at one mean-value k-point, away from Γ, VASP relaxed ten defect structures with PBEsol, and then, with r²SCAN+rVV10, the best at each charge that the defect held. A relaxation stops, often at its first step in the second functional, once it is predicted to gain under 4 meV more in the first or 8 meV in the second, and that gain is counted. One that runs out of steps may have up to 50 meV left. The size correction (after Kumagai and Oba) uses a static permittivity of 9.5. Of two sites it is on the one that is lowest at a charge of +1, by 0.00 eV in PBEsol. Its other charges were started only there, and on another site its levels may differ.", "As the Fermi level rises through the gap, the defect's charge seems to go from +1 to 0, then −1. (+1/0) isn't settled: at a charge of 0, the study in r²SCAN, with self-interaction taken out, traps its electron, and the hybrid binds it less than that study does, and by under 0.6 eV if at all, on a structure from that study. Whatever that state's energy, the charges +1 and −1 cross 2.24 eV above the valence-band top and 0.24 eV below the conduction-band bottom, so the donor level is at least that deep. (0/−1) isn't settled: at a charge of 0, the study in r²SCAN, with self-interaction taken out, traps its electron, and the hybrid binds it less than that study does, and by under 0.6 eV if at all, on a structure from that study. The charge of −1 may not be stable at all, since the state at a charge of 0 may lie lower.", "Counting from the valence-band top, the study from r²SCAN+rVV10's energies, in HSE06's gap of 2.0 eV, has (+1/0) at 1.71 eV. That puts (+1/0) 0.30 eV below HSE06's conduction-band bottom. That study's energy at a charge of 0 isn't plain r²SCAN's, whose self-interaction tends to spread a carrier. The trapped electron's energy is taken from its orbital, as calculated in the same structure without that carrier. Not all of that study's levels are settled.", "At a charge of +1, it has 4 Te at 2.83 Å, where Cd had 4 Te at 2.82 Å. At a charge of −1, it has 3 Te at 3.03 to 3.05 Å, 1 Mg at 3.17 Å and 2 Cd at 3.30 Å, where Cd had 4 Te at 2.82 Å (of which 1 Te is now 4.38 Å away), and lies 2.0 Å off the site.", "With self-interaction taken out, the study in r²SCAN traps an electron 0.30 eV from the conduction-band bottom, at a charge of 0. Methods can differ by half an eV or more on such a carrier, even on one structure.", "These further numbers aren't settled. A state at a charge of 0 isn't counted, since a carrier is bound less than in r²SCAN with its self-interaction taken out. If it is counted, then by DD-RSH-CAM's own states, at +1, 0 and −1, (+1/0) lies 0.25 eV below the conduction-band bottom, and (0/−1) lies 0.23 eV below the conduction-band bottom.", "At a charge of −1 it has moved so far that it is really an interstitial beside a vacancy. Only the nearest neighbours are listed, so longer bonds may be left out.", "No starting structure put a second electron into the first one's distortion, so a state with two may lie lower than any here, which would deepen its level or add one."]}, "run_times": {"this_property": ["Our DFT code, r²SCAN DFPT permittivity and Born charges with their ground state (8 atoms, 75 k-points, 7×7×7 k-mesh for the density and further k-points of its own for the field's response): 45 s on 16 vCPUs (AMD EPYC).", "Our DFT code, RPA@r²SCAN dielectric matrix at one q-point with its ground state (8 atoms, 4 k-points, 1,144 empty bands, 150 eV screening cutoff): 30 s on 16 vCPUs (AMD EPYC).", "Our DFT code, DD-RSH-CAM single point (8 atoms, 32 k-points): 42 s on 16 vCPUs (AMD EPYC).", "Our DFT code, DD-RSH-CAM's screened stand-in single point with band energies (8 atoms, 32 k-points, bands at 1 k-point): 49 s on 16 vCPUs (AMD EPYC).", "Our DFT code, r²SCAN single point, 2 runs (8 atoms): 9 s (32 k-points) and 12 s (147 k-points) on 4 vCPUs (AMD EPYC).", "Our DFT code, r²SCAN single point with band energies, 3 runs (8 atoms): from 8 s (32 k-points, bands at 10 k-points) to 14 s (32 k-points, bands at 39 k-points) on 4 vCPUs (AMD EPYC), summing to 33 s.", "Our DFT code, HSE06 single point with band energies (8 atoms, 32 k-points, bands at 1 k-point): 45 s on 16 vCPUs (AMD EPYC).", "Our DFT code, r²SCAN DFPT Γ-point phonons, permittivity and Born charges with their ground state (8 atoms, 75 k-points, 7×7×7 k-mesh for the density and further k-points of its own for the field's response): 57 s on 16 vCPUs (AMD EPYC).", "pydefect, finite-size charge corrections, 16 runs: 2 to 3 s each on 4 vCPUs, summing to 35 s.", "Its runs, timed or not, include those on the perfect crystal, and the semilocal search for the defect's structures."]}}